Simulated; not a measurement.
{"formula": "SrFe12O19", "space_group": "P6_3/mmc", "property": "a calculation that gave no result", "of": "relaxed structure and ground state", "method": {"name": "optB86b-vdW", "program": "VASP 6.6.1", "in_general": "The crystal is relaxed with density functional theory in VASP, a plane-wave PAW code, using optB86b-vdW, a nonlocal van der Waals functional, with spin. DFT starts from a learned potential's guess (PET-MAD or PET-OMat) where that lies near the starting structure, and from the starting structure too where the guess goes far. A few collinear magnetic orders are tried wherever a moment survives, and the relaxation keeps the starting symmetry unless such an order lowers it. All this is at 0 K, for perfectly ordered crystals, without zero-point energy, spin–orbit coupling or a Hubbard U. VASP gives the energies, forces and stresses, and our own optimiser moves the atoms and the cell, with the stress corrected for the finite cutoff."}, "notes": ["Its times may leave out other runs that it had begun."], "structure": {"relaxed_in": null, "starting_structure": "a measured one from the Crystallography Open Database", "before_relaxation": {"space_group": "P6_3/mmc", "cell": {"a": 5.886, "c": 23.054}, "sites": [["Sr", "2c", "1/3", "2/3", 0.25], ["Fe", "2a", 0, 0, 0], ["Fe", "2b", 0, 0, 0.25], ["Fe", "4f", "1/3", "2/3", 0.5258], ["Fe", "4f", "1/3", "2/3", 0.6902], ["Fe", "12k", 0.1674, 0.3348, 0.1091], ["O", "4e", 0, 0, 0.1527], ["O", "4f", "1/3", "2/3", 0.0602], ["O", "6h", 0.8185, 0.637, 0.25], ["O", "12k", 0.1596, 0.3192, 0.5553], ["O", "12k", 0.4871, 0.9742, 0.1533]]}}, "notes_on_the_results": {"notes": ["It was stopped before it finished."]}, "run_times": {"this_calculation": ["The learned potential PET-OMat, first guess at the structure, which DFT may not use (64 atoms): 16 s on 4 vCPUs (Intel Xeon).", "VASP, optB86b-vdW single point (64 atoms, 9 k-points, spin-polarised, light settings): 12 min on 32 vCPUs (AMD EPYC).", "The learned potential PET-OMat, finite-difference Hessian to precondition DFT's relaxation (64 atoms): 17 s on 4 vCPUs (AMD EPYC).", "VASP, optB86b-vdW relaxation, unfinished (64 atoms, 50 k-points, spin-polarised): 10 h on 32 vCPUs (AMD EPYC).", "Together these used 326 vCPU-hours."]}}